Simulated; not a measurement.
{"fragment": "BBB", "formula": "B3", "face": "NbSi₂(10-12)", "about": "Part of a survey of atoms and small clusters of C, B, Si and P, some with N or O, which a precursor or co-reactant might leave in the thermal atomic layer deposition of NbSi2 on itself. The slab was cut from the crystal at rev-vdW-DF2's lattice (a = 4.810, c = 6.607 Å), and is 7.6 Å thick, with its lowest 52% of atoms held and Si outermost. In rev-vdW-DF2 it had the lowest surface energy, by only 1 to 3%, of 24 endings of 6 low-index faces that aren't polar, each in its smallest cell, at chemical potentials midway between those of the film's equilibria with its two neighbouring solids. In rev-vdW-DF2's tests of this slab with Cl, CO and an adatom, a finer k-mesh than the energies' moved an energy of adsorption by up to 0.006 eV (0.5%), a wider cell (where the site was the same) by 0.01 eV (1.0%), and more held layers by 0.03 eV (2.5%), where the percentages are of those energies' mean size.", "method": "Plane-wave PAW DFT. rev-vdW-DF2 made the structures and vibrations, from starts that learned potentials proposed, and r²SCAN+rVV10, optB88-vdW and RPBE are single points on those structures. optB88-vdW is close kin to rev-vdW-DF2, so their agreement shows little, and RPBE has no dispersion, so it binds large fragments too weakly. A star marks what is adsorbed. Each fragment is alone in its cell on a clean face, where a film that grows is crowded and rough. Energies are electronic, with no zero-point energy unless they say so. The slab is Nb27Si60, with its lowest 45 atoms held, in a cell of 1.53 nm² by 22.5 Å, with a dipole correction. Its k-mesh is 2×2 shifted for structures and 3×3 shifted for energies, which are extrapolated from a Gaussian smearing of 0.2 eV. Each energy had a search for lower electronic states. rev-vdW-DF2's also tested for a magnet, and the other methods have spin only where it found one. Free molecules and solids were relaxed in rev-vdW-DF2 too, in cells and meshes of their own, and each method has one cutoff for them and the slab. Atoms count as bonded within 1.22 times the sum of their covalent radii plus 0.1 Å, and hollows of different stacking aren't told apart. Wavenumbers are with the slab held still, so by the reduced mass the stretch of a bond to one of its atoms is too low, by up to about half where that atom is much the lighter.", "search": "The learned potential PET-MAD relaxed 112 starts, which were made by docking it at random sites. It then tried 64 changes to the lowest. Another learned potential relaxed 144 more starts. DFT relaxed 5 of the proposed structures.", "known_errors": ["Against 9 binding energies of H, O and small molecules on Ru, Rh and Ir, derived from measurements, the mean absolute error was 0.33 eV (29% of the mean size) in rev-vdW-DF2, 0.49 (43%) in r²SCAN+rVV10, 0.33 (29%) in optB88-vdW and 0.29 (25%) in RPBE. In rev-vdW-DF2, all of them were too strong. RPBE's error is mostly that of NH₃ and two alkanes, which it binds too weakly or not at all. In rev-vdW-DF2, 7 differences between them of over 0.2 eV (0.61 on average) were 25% off, and 100% had the right sign. So rev-vdW-DF2 missed our pass mark (0.2 eV and 25%, with differences under 50% off and 85% right in sign). Trends between faces are barely tested. No measured case had a halogen, a precursor or a large ligand, or was on Mo or a compound.", "No measured case had B, Si, P, a bare cluster or a C–C scission, and the error in an energy of formation grows with each atom.", "A random 75 early fragments were searched again, about three times as hard and from another seed. In rev-vdW-DF2 that found a state over 0.1 eV lower (3% of a mean formation energy) in 6 of them, by at most 0.8 eV. The larger ones among them had had about 50 to 65 starts on PET-MAD, where later ones have 112."], "first_starts_that_became_something_else_on_PET-MAD": {"cyclo[BBB]*": 38}, "formation_energy_eV": {"reaction": "3 BH3(g) → BBB* + 4.5 H2(g)", "rev-vdW-DF2": -2.68, "r²SCAN+rVV10": -2.67, "optB88-vdW": -2.21, "RPBE": -2.05, "range": "0.63 eV, 26% of their mean size (0.47 eV without RPBE)", "signs": "agree"}, "formation_energy_per_atom_eV": {"rev-vdW-DF2": -0.89, "r²SCAN+rVV10": -0.89, "optB88-vdW": -0.74, "RPBE": -0.68}, "in_rev-vdW-DF2": {"bonded": "B to 2 Nb and 2 Si; B to 2 Nb and 1 Si; B to 3 Nb and 3 Si", "bonds_to_the_slab_Å": {"B1–Si(s)": [2.14, 2.18], "B1–Nb(s)": [2.29, 2.39], "B2–Si(s)": [2.01], "B2–Nb(s)": [2.26, 2.42], "B3–Si(s)": [2.05, 2.17, 2.26], "B3–Nb(s)": [2.47, 2.71, 2.87]}, "own_bonds_Å": {"B1–B2": 1.69, "B2–B3": 1.78}, "bader_charge_e": -2.33, "bader_charges_e": {"B1": -0.79, "B2": -0.77, "B3": -0.78}, "work_function_eV": {"clean": 4.98, "with_it": 4.88}, "d_band_centre_of_the_bonded_atoms_when_clean_eV": 0.61, "largest_move_of_a_slab_atom_Å": 1.15, "wavenumbers_cm-1": "278 308 366 429 459 477 578 608 856", "poses_and_their_eV_above_it_on_the_structures_mesh": [["B to 2 Nb and 2 Si; B to 2 Nb and 1 Si; B to 3 Nb and 3 Si", 0.0], ["B to 2 Nb and 2 Si; B to 2 Nb and 1 Si; B to 1 Nb and 3 Si", 0.19], ["B to 2 Nb and 3 Si (×2); B to 1 Nb and 2 Si", 0.25]], "structure_Å": "B1 0.00 0.00 0.00; B2 -0.56 -1.59 0.11; B3 -0.09 -3.28 -0.21; Nb(s) -1.84 -0.30 -1.49; Nb(s) 1.26 -1.47 -1.22; Si(s) -0.77 1.97 -0.53; Si(s) 1.84 1.03 -0.33; Si(s) -2.26 -2.64 -0.07; Si(s) 0.41 -3.90 -2.10; Nb(s) -2.00 -4.94 -1.19; Nb(s) 2.54 -4.30 -0.72; Si(s) 0.24 -5.39 0.11"}, "notes_on_the_results": {"doubts": ["It moves an atom of the slab by 1.15 Å, so it doesn't simply lie on the face as that was cut."]}, "run_times": ["a search for a fragment's poses with the learned potential PET-MAD (90 atoms): 527 s on 16 vCPUs (Intel Xeon).", "relaxations with a learned potential, and not DFT (90 atoms): 24 s on one shared H100.", "rev-vdW-DF2 relaxation of a slab, 6 runs (87 to 90 atoms): 33 to 209 s each on 16 vCPUs (AMD EPYC, Intel Xeon).", "rev-vdW-DF2 single point on a slab, with a search for lower electronic states, 3 runs (87 to 90 atoms): 16 to 334 s each on 16 vCPUs (AMD EPYC, Intel Xeon).", "r²SCAN+rVV10 single point on a slab, with a search for lower electronic states, 2 runs (87 to 90 atoms): 126 to 560 s each on 16 vCPUs (AMD EPYC, Intel Xeon).", "optB88-vdW single point on a slab, with a search for lower electronic states, 2 runs (87 to 90 atoms): 36 to 87 s each on 16 vCPUs (AMD EPYC, Intel Xeon).", "RPBE single point on a slab, with a search for lower electronic states, 2 runs (87 to 90 atoms): 31 to 50 s each on 16 vCPUs (AMD EPYC, Intel Xeon).", "rev-vdW-DF2 force constants of an adsorbate by finite differences in the DFT code (90 atoms): 484 s on 16 vCPUs (Intel Xeon)."]}